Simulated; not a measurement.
{"formula": "Sr2GaAsSe5", "space_group": "Cmc2_1", "property": "band gap", "method": {"name": "HSE06, without phonons or spin–orbit coupling, but for the values that name the coupling", "program": "dft", "known_error": "In our tests on 150 semiconductors to which it gave 1 to 4 eV, HSE06 missed the measured gap by 0.3 eV on average, and was up to about 1 eV too narrow in ionic ones."}, "notes": ["HSE06's band edges were sought on its k-mesh, at points where the ground state's bands lie at or near their edges, and where its own levels pointed to a narrower gap. So a place that symmetry doesn't fix is usually taken from those bands, and is only rough.", "Coordinates of k are in the reciprocal axes of the conventional cell."], "structure": {"cell": {"a": 4.032, "b": 18.259, "c": 12.515}, "sites": [["Sr", "4a", 0, 0.1116, 0], ["Sr", "4a", 0, 0.1283, 0.378], ["Ga", "4a", 0, 0.4358, 0.2418], ["As", "4a", 0, 0.2183, 0.661], ["Se", "4a", 0, 0.0453, 0.6333], ["Se", "4a", 0, 0.2804, 0.0209], ["Se", "4a", 0, 0.3115, 0.3142], ["Se", "4a", 0, 0.3507, 0.6861], ["Se", "4a", 0, 0.4981, 0.905]], "relaxed_in": "r²SCAN+rVV10", "starting_structure": "a calculated one from the Alexandria database"}, "values": {"band_gap_eV": 1.69, "gap_type": "indirect", "valence_top_at": "near k = (0.24, 1, 0)", "conduction_bottom_at": "near k = (0, 1, 0.33)", "least_direct_gap_eV": 2.17, "least_direct_gap_at": "Γ", "band_gap_with_spin_orbit_eV": 1.66}, "ground_state": {"method": "r²SCAN+rVV10", "program": "dft", "energy_above_hull_meV_per_atom": 16, "band_gap_eV": 1.34, "magnetic_order": "none"}, "notes_on_the_results": {"notes": ["The gap with spin–orbit coupling is HSE06's, less the 0.03 eV that the coupling takes from the gap in r²SCAN on this structure."]}, "run_times": {"this_property": ["HSE06 single point with band energies (18 atoms, 60 k-points, bands at 5 k-points): 50 s on 32 vCPUs (AMD EPYC).", "r²SCAN single point, 2 runs (18 atoms): 27 s (20 k-points) and 49 s (80 k-points) on 4 vCPUs (AMD EPYC).", "r²SCAN single point with band energies (18 atoms, 20 k-points, bands at 48 k-points): 20 s on 16 vCPUs (AMD EPYC).", "r²SCAN single point with band energies (18 atoms, 20 k-points, bands at 18 k-points): 36 s on 4 vCPUs (AMD EPYC).", "r²SCAN+SOC single point with band energies (18 atoms, 20 k-points, with a search for the band edges over many further k-points): 2.3 min on 16 vCPUs (AMD EPYC).", "Together these used 76 vCPU-minutes.", "Of these, the runs added for a study of the band edges with spin–orbit coupling (methods run: r²SCAN, r²SCAN+SOC) used 49 vCPU-minutes.", "A calculation may also rest on runs that weren't added for it."]}}